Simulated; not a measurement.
{"formula": "Li2HfI6", "space_group": "R-3", "property": "band gap", "method": {"name": "HSE06, without phonons or spin–orbit coupling, but for the values that name the coupling", "program": "dft", "known_error": "In our tests on 150 semiconductors to which it gave 1 to 4 eV, HSE06 missed the measured gap by 0.3 eV on average, and was up to about 1 eV too narrow in ionic ones."}, "notes": ["The change that spin–orbit coupling makes to the gap is from HSE06 made self-consistent with it.", "In our tests on 16 gaps under 4 eV, HSE06 with the coupling was 0.2 eV narrower than measured on average, and it can be 1 eV narrower in an ionic crystal.", "Coordinates of k are in the reciprocal axes of the conventional cell."], "values": {"band_gap_eV": 3.01, "gap_type": "indirect", "valence_top_at": "Γ", "conduction_bottom_at": "zone-boundary point k = (0.5, 0, 0.5)", "least_direct_gap_eV": 3.09, "least_direct_gap_at": "Γ", "band_gap_with_spin_orbit_eV": 2.6, "least_direct_gap_with_spin_orbit_eV": 2.68}, "structure": {"cell": {"a": 7.196, "c": 20.359}, "sites": [["Li", "6c", 0, 0, 0.3327], ["Hf", "3a", 0, 0, 0], ["I", "18f", 0.0019, 0.3223, 0.0818]], "relaxed_in": "r²SCAN+rVV10", "starting_structure": "a calculated one, made by putting other elements into a structure from the Materials Project or the Crystallography Open Database and relaxing it with the learned potential PET-OMat"}, "ground_state": {"method": "r²SCAN+rVV10", "program": "dft", "energy_above_hull_meV_per_atom": 0, "band_gap_eV": 2.42, "band_gap_with_spin_orbit_eV": 2.04, "magnetic_order": "none"}, "run_times": {"this_property": ["HSE06 single point with band energies, 2 runs (9 atoms): 18 s (16 k-points, bands at 1 k-point) and 59 s (50 k-points, bands at 2 k-points) on 16 vCPUs (Intel Xeon).", "HSE06+SOC single point with band energies (9 atoms, 16 k-points, bands at 1 k-point): 62 s on 16 vCPUs (AMD EPYC).", "Together these used 37 vCPU-minutes."]}}